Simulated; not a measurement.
{"formula": "Nb4MoSe10", "space_group": "R3m", "property": "magnetic ground state among collinear orders", "method": {"name": "r²SCAN+rVV10", "program": "dft", "known_error": "On metals with no moment on V to Ni or in an f shell in our tests, it told rightly whether a magnet has a net moment or is an antiferromagnet in 4 of 7, gave moments to 7 of 18 that have no magnetic order, and made weak magnets' moments several times too large. Its competing phases and elements may have used any of our builds. Put on one zero, their energies agreed within 0.13 meV per atom in nine of ten, but about one magnetic run in fifty ended in another state."}, "notes": ["The moments are spins alone, and a site's is that within a sphere whose radius is about 0.4 of its atom's shortest bond.", "A label such as Nb1 counts that element's sites, in the structure's order.", "r²SCAN+rVV10 can give a metal moments that are too large, or that the real one lacks, and can choose the wrong order."], "caution": "Some of these results are doubtful; see the notes after them.", "values": {"magnetic_order": "ferromagnetic", "kind_of_order_is_decided_in_this_method": false, "net_moment_μB_per_formula_unit": 3.5, "magnetisation_T": 0.12, "site_moments_μB": {"Nb1": 0.52, "Nb2": 0.52, "Nb3": 0.53, "Nb4": 0.53}, "spin_polarisation_at_fermi_level_percent": -66, "list_of_orders": [{"order": "spins opposed in none of the Nb3–Nb4 pairs at 6.79 Å, none of the Nb2–Nb4 pairs at 6.79 Å, none of the Nb1–Nb3 pairs at 6.79 Å and all of the Nb1–Nb2 pairs at 12.98 Å", "energy_meV_per_magnetic_atom": -0.1}, {"order": "parallel spins", "energy_meV_per_magnetic_atom": 0}, {"order": "spins opposed in all of the Nb3–Nb4 pairs at 6.79 Å, none of the Nb2–Nb4 pairs at 6.79 Å, none of the Nb1–Nb3 pairs at 6.79 Å and all of the Nb1–Nb2 pairs at 12.98 Å", "energy_meV_per_magnetic_atom": 0.3}]}, "structure": {"cell": {"a": 3.44, "c": 96.853}, "sites": [["Nb", "3a", 0, 0, 0], ["Nb", "3a", 0, 0, 0.201], ["Nb", "3a", 0, 0, 0.4003], ["Nb", "3a", 0, 0, 0.8006], ["Mo", "3a", 0, 0, 0.6006], ["Se", "3a", 0, 0, 0.0497], ["Se", "3a", 0, 0, 0.0844], ["Se", "3a", 0, 0, 0.2506], ["Se", "3a", 0, 0, 0.2839], ["Se", "3a", 0, 0, 0.45], ["Se", "3a", 0, 0, 0.4847], ["Se", "3a", 0, 0, 0.6494], ["Se", "3a", 0, 0, 0.684], ["Se", "3a", 0, 0, 0.8503], ["Se", "3a", 0, 0, 0.885]], "relaxed_in": "r²SCAN+rVV10", "starting_structure": "a calculated one, made by putting other elements into a structure from the Materials Project or the Crystallography Open Database and relaxing it with the learned potential PET-OMat"}, "ground_state": {"method": "r²SCAN+rVV10", "program": "dft", "energy_above_hull_meV_per_atom": 11}, "notes_on_the_results": {"notes": ["By their coarse meshes of k-points, the list's energies can be several meV off.", "The polarisation is averaged over about 0.1 eV, and is negative since it favours the minority spin.", "The crystal's relaxation moved far from the starting structure.", "The magnetic order is undecided, since the lowest states are too close to rank with confidence. One of them has opposed spins and no net moment, and the values are for another.", "No state is clearly lower than this one, of those found from 39 collinear starts. The list's distances and energies, per Nb, are from rougher runs with fewer k-points, on the structure relaxed from parallel spins. With the two compared states relaxed and with the full k-points, the best other state lies 0.1 meV per Nb lower. That is so slight that parallel spins are shown by convention. The list leaves out further states, from +0.5 up."]}}